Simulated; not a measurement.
{"formula": "Ga(NH3)F3", "space_group": "Aem2", "property": "Raman spectrum", "method": {"name": "harmonic modes at Γ, from force constants by displacements in r²SCAN+rVV10, and Born charges and Raman tensors by perturbation theory in r²SCAN, with Placzek's formula for a powder's areas at 532 nm and 300 K, off resonance", "program": "The DFT code, with our own scripts for the modes, their symmetries and their areas", "known_error": "In our tests on 40 insulators, half of 110 measured Raman lines were met within 1.4%, and nine in ten within 7%; none of those crystals had an imaginary mode at Γ."}, "notes": ["Strongest means of largest area. Widths aren't calculated, and a narrow line may stand taller.", "A mode whose frequency is imaginary or zero has no Raman strength.", "Only a few kinds of bond are examined in naming a mode's motion, so it may also stretch others.", "A negative frequency is an imaginary one.", "The remaining notes are on the crystal's structure and ground state.", "The gap in r²SCAN+rVV10 is typically 20 to 30% too narrow, by our tests."], "caution": "Some of these results are doubtful; see the notes after them.", "values": {"lines_allowed_by_symmetry": 45, "strongest_line_cm-1": null, "strongest_line_percent_of_area": null, "strongest_line_efficiency_1e-9_per_cm_per_sr": null, "total_efficiency_1e-9_per_cm_per_sr": null, "lines": [{"frequency_cm-1": -57, "symmetry": "B2", "area_percent_of_strongest": null, "kinetic_energy_and_motion": "F 100%"}, {"frequency_cm-1": 95, "symmetry": "A1", "area_percent_of_strongest": null, "kinetic_energy_and_motion": "F 81%, N 15%"}, {"frequency_cm-1": 126, "symmetry": "A2", "area_percent_of_strongest": null, "kinetic_energy_and_motion": "F 83%"}, {"frequency_cm-1": 152, "symmetry": "B1", "area_percent_of_strongest": null, "kinetic_energy_and_motion": "F 58%, N 23%"}, {"frequency_cm-1": 155, "symmetry": "B2", "area_percent_of_strongest": null, "kinetic_energy_and_motion": "F 49%, N 30%"}, {"frequency_cm-1": 156, "symmetry": "A2", "area_percent_of_strongest": null, "kinetic_energy_and_motion": "H 35%, F 32%, N 32%"}, {"frequency_cm-1": 165, "symmetry": "B1", "area_percent_of_strongest": null, "kinetic_energy_and_motion": "Ga 66%, F 18%"}, {"frequency_cm-1": 184, "symmetry": "B2", "area_percent_of_strongest": null, "kinetic_energy_and_motion": "F 56%, Ga 28%"}, {"frequency_cm-1": 193, "symmetry": "A2", "area_percent_of_strongest": null, "kinetic_energy_and_motion": "F 86%"}, {"frequency_cm-1": 195, "symmetry": "B1", "area_percent_of_strongest": null, "kinetic_energy_and_motion": "F 55%, Ga 37%"}, {"frequency_cm-1": 223, "symmetry": "B2", "area_percent_of_strongest": null, "kinetic_energy_and_motion": "F 58%, H 20%, N 15%"}, {"frequency_cm-1": 242, "symmetry": "A1", "area_percent_of_strongest": null, "kinetic_energy_and_motion": "F 57%, Ga 39%"}, {"frequency_cm-1": 264, "symmetry": "A2", "area_percent_of_strongest": null, "kinetic_energy_and_motion": "F 51%, Ga 32%, H 16%"}, {"frequency_cm-1": 267, "symmetry": "B1", "area_percent_of_strongest": null, "kinetic_energy_and_motion": "F 85%"}, {"frequency_cm-1": 273, "symmetry": "A1", "area_percent_of_strongest": null, "kinetic_energy_and_motion": "F 80%, Ga 15%"}, {"frequency_cm-1": 279, "symmetry": "B1", "area_percent_of_strongest": null, "kinetic_energy_and_motion": "F 69%, N 23%"}, {"frequency_cm-1": 282, "symmetry": "A1", "area_percent_of_strongest": null, "kinetic_energy_and_motion": "N 57%, F 22%, H 19%; shifts NH₃ groups"}, {"frequency_cm-1": 312, "symmetry": "A2", "area_percent_of_strongest": null, "kinetic_energy_and_motion": "Ga 57%, F 35%"}, {"frequency_cm-1": 321, "symmetry": "A1", "area_percent_of_strongest": null, "kinetic_energy_and_motion": "Ga 66%, F 32%"}, {"frequency_cm-1": 336, "symmetry": "A2", "area_percent_of_strongest": null, "kinetic_energy_and_motion": "H 55%, N 32%"}, {"frequency_cm-1": 359, "symmetry": "B2", "area_percent_of_strongest": null, "kinetic_energy_and_motion": "H 84%; turns NH₃ groups"}, {"frequency_cm-1": 415, "symmetry": "B2", "area_percent_of_strongest": null, "kinetic_energy_and_motion": "F 99%; stretches Ga–F"}, {"frequency_cm-1": 416, "symmetry": "B1", "area_percent_of_strongest": null, "kinetic_energy_and_motion": "F 67%, N 26%; stretches Ga–F"}, {"frequency_cm-1": 499, "symmetry": "A1", "area_percent_of_strongest": null, "kinetic_energy_and_motion": "F 71%, N 24%; stretches Ga–F"}, {"frequency_cm-1": 512, "symmetry": "B2", "area_percent_of_strongest": null, "kinetic_energy_and_motion": "F 89%; stretches Ga–F"}, {"frequency_cm-1": 513, "symmetry": "B1", "area_percent_of_strongest": null, "kinetic_energy_and_motion": "F 87%; stretches Ga–F"}, {"frequency_cm-1": 548, "symmetry": "B1", "area_percent_of_strongest": null, "kinetic_energy_and_motion": "N 38%, F 27%, Ga 27%; stretches Ga–N and Ga–F"}, {"frequency_cm-1": 551, "symmetry": "A1", "area_percent_of_strongest": null, "kinetic_energy_and_motion": "N 47%, Ga 26%, F 16%; shifts NH₃ groups"}, {"frequency_cm-1": 618, "symmetry": "B1", "area_percent_of_strongest": null, "kinetic_energy_and_motion": "F 93%; stretches Ga–F"}, {"frequency_cm-1": 796, "symmetry": "B2", "area_percent_of_strongest": null, "kinetic_energy_and_motion": "H 83%, N 15%; turns NH₃ groups"}, {"frequency_cm-1": 808, "symmetry": "B1", "area_percent_of_strongest": null, "kinetic_energy_and_motion": "H 83%; turns NH₃ groups"}, {"frequency_cm-1": 820, "symmetry": "A1", "area_percent_of_strongest": null, "kinetic_energy_and_motion": "H 86%; turns NH₃ groups"}, {"frequency_cm-1": 847, "symmetry": "A2", "area_percent_of_strongest": null, "kinetic_energy_and_motion": "H 85%; turns NH₃ groups"}, {"frequency_cm-1": 1346, "symmetry": "B1", "area_percent_of_strongest": null, "kinetic_energy_and_motion": "H 84%, N 16%; bends NH₃ groups"}, {"frequency_cm-1": 1379, "symmetry": "A1", "area_percent_of_strongest": null, "kinetic_energy_and_motion": "H 86%; bends NH₃ groups"}, {"frequency_cm-1": 1619, "symmetry": "A1", "area_percent_of_strongest": null, "kinetic_energy_and_motion": "H 96%; bends NH₃ groups"}, {"frequency_cm-1": 1626, "symmetry": "B2", "area_percent_of_strongest": null, "kinetic_energy_and_motion": "H 96%; bends NH₃ groups"}, {"frequency_cm-1": 1644, "symmetry": "B1", "area_percent_of_strongest": null, "kinetic_energy_and_motion": "H 95%; bends NH₃ groups"}, {"frequency_cm-1": 1706, "symmetry": "A2", "area_percent_of_strongest": null, "kinetic_energy_and_motion": "H 96%; bends NH₃ groups"}, {"frequency_cm-1": 3342, "symmetry": "B1", "area_percent_of_strongest": null, "kinetic_energy_and_motion": "H 97%; stretches N–H symmetrically"}, {"frequency_cm-1": 3356, "symmetry": "A1", "area_percent_of_strongest": null, "kinetic_energy_and_motion": "H 96%; stretches N–H"}, {"frequency_cm-1": 3424, "symmetry": "A1", "area_percent_of_strongest": null, "kinetic_energy_and_motion": "H 93%; stretches N–H"}, {"frequency_cm-1": 3446, "symmetry": "B1", "area_percent_of_strongest": null, "kinetic_energy_and_motion": "H 93%; stretches N–H antisymmetrically"}, {"frequency_cm-1": 3452, "symmetry": "B2", "area_percent_of_strongest": null, "kinetic_energy_and_motion": "H 92%; stretches N–H antisymmetrically"}, {"frequency_cm-1": 3458, "symmetry": "A2", "area_percent_of_strongest": null, "kinetic_energy_and_motion": "H 92%; stretches N–H antisymmetrically"}], "optical_modes_by_where_symmetry_allows_them": {"Raman": "9A2", "Raman and infrared": "12A1 + 14B1 + 10B2"}, "mean_electronic_permittivity": 2.29}, "structure": {"cell": {"a": 5.416, "b": 5.428, "c": 9.566}, "sites": [["Ga", "4c", 0.2514, 0.25, 0], ["N", "4c", 0.2022, 0.25, 0.2038], ["H", "4c", 0.0198, 0.25, 0.2319], ["H", "8d", 0.2813, 0.0981, 0.2481], ["F", "4a", 0, 0, 0.4765], ["F", "4b", 0.5, 0, 0.0175], ["F", "4c", 0.2951, 0.25, 0.8087]], "relaxed_in": "r²SCAN+rVV10", "starting_structure": "a measured one from the Crystallography Open Database"}, "ground_state": {"method": "r²SCAN+rVV10", "program": "dft", "energy_above_hull_meV_per_atom": 0, "magnetic_order": "none"}, "notes_on_the_results": {"notes": ["By the unsettled areas, the line of largest area above 50 cm⁻¹, at 3356 cm⁻¹ and of symmetry A1, has an efficiency of 39.6 × 10⁻⁹ per cm and steradian, and 25% of the area of all the transverse lines above 50 cm⁻¹. Together, they have 156 × 10⁻⁹ per cm and steradian.", "The line at 499 cm⁻¹ is 73% as strong as the strongest, so the calculation's error could make them change places.", "No strongest line or area counts as a value, since the structure is unstable as calculated.", "In the vibration at 3356 cm⁻¹, with the largest move of an atom taken as 0.1 Å, the first-order changes of length include +0.03 to +0.11 Å for N–H (1.02 Å long).", "For the three strongest lines by the unsettled areas, the sites with at least 15% of the kinetic energy are: H1 (79%) and H2 (17%) in the A1 line at 3356 cm⁻¹; F3 (70%) and N (24%) in the A1 line at 499 cm⁻¹; H2 (79%) in the A1 line at 3424 cm⁻¹. An element's sites are numbered in the structure's order.", "An imaginary frequency means that in r²SCAN+rVV10 the crystal would distort along that vibration. Moving the atoms along the vibration at 57i cm⁻¹ would lower the space group to Pc.", "Polar modes are given at their transverse frequencies, with only the Raman area that is scattered within about 15 cm⁻¹ of those. Their longitudinal and oblique waves scatter at other frequencies, up to 3475 cm⁻¹, and are left out of the lines, the total and the shares.", "Its harmonic spectrum, by frozen waves, has a mode of 57i cm⁻¹ at Γ, so the crystal may distort at 0 K, and all of this is for the undistorted structure."]}, "run_times": {"this_property": ["r²SCAN+rVV10 finite-difference Γ-point phonons with their ground state (16 atoms, 72 k-points): 55 s on 16 vCPUs (AMD EPYC).", "r²SCAN DFPT permittivity and Born charges with their ground state (16 atoms, 72 k-points, further k-points of its own for the field's response): 9 s on 16 vCPUs (AMD EPYC).", "r²SCAN DFPT Raman tensors and χ⁽²⁾ with their ground state (16 atoms, 3×3×3 k-mesh, 4×4×4 k-mesh for the density and further k-points of its own for the field's response): 20 s on 16 vCPUs (AMD EPYC).", "Together these used 22 vCPU-minutes."]}}